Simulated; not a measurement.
{"formula": "Hf3NiIr2Zn2Al", "space_group": "Amm2", "property": "electric field gradients and quadrupole couplings", "method": {"name": "r²SCAN", "program": "our DFT code", "known_error": "These runs use's own PAW data, which differ from the ground state's."}, "notes": ["The gradients are for atoms at rest. Vzz is the tensor's principal value of largest size. A coupling is the size of eQVzz/h, for the isotope's tabulated quadrupole moment Q (Stone, IAEA, INDC(NDS)-0833, 2021). A site's number counts its element's sites in the structure's order.", "Spin–orbit coupling is left out, which can move the gradients at and beside Hf and Ir. In our tests it moved some heavy elements' by next to nothing, and Bi's in Bi₂Se₃ by over half."], "caution": "Some of these results are doubtful; see the notes after them.", "structure": {"cell": {"a": 3.246, "b": 12.523, "c": 7.176}, "sites": [["Hf", "2a", 0, 0, 0], ["Hf", "4d", 0, 0.2011, 0.4176], ["Ni", "2a", 0, 0, 0.6077], ["Ir", "4e", 0.5, 0.1633, 0.1168], ["Zn", "4e", 0.5, 0.1291, 0.7388], ["Al", "2b", 0.5, 0, 0.3609]], "relaxed_in": "r²SCAN", "starting_structure": "a calculated one from the Open Quantum Materials Database"}, "values": {"sites": {"Hf1": {"Vzz_1e21_V_per_m2": 14.2, "asymmetry": 0.4, "isotope": "177Hf", "quadrupole_coupling_size_MHz": 1157, "highest_NQR_line_MHz": 244}, "Hf2": {"Vzz_1e21_V_per_m2": 15.7, "asymmetry": 0.36, "isotope": "177Hf", "quadrupole_coupling_size_MHz": 1276, "highest_NQR_line_MHz": 270}, "Ni": {"Vzz_1e21_V_per_m2": 2.93, "asymmetry": 0.33, "isotope": "61Ni", "quadrupole_coupling_size_MHz": 11.5, "highest_NQR_line_MHz": 5.84}, "Ir": {"Vzz_1e21_V_per_m2": 31.6, "asymmetry": 0.1, "Vzz_axis": "along a", "isotope": "191Ir", "quadrupole_coupling_size_MHz": 623, "highest_NQR_line_MHz": 312}, "Zn": {"Vzz_1e21_V_per_m2": 2.22, "asymmetry": 0.19, "isotope": "67Zn", "quadrupole_coupling_size_MHz": 6.54, "highest_NQR_line_MHz": 1.95}, "Al": {"Vzz_1e21_V_per_m2": 0.63, "asymmetry": 0.16, "isotope": "27Al", "quadrupole_coupling_size_MHz": 2.23, "highest_NQR_line_MHz": 0.666}}}, "ground_state": {"method": "r²SCAN", "program": "our DFT code", "energy_above_hull_meV_per_atom": 38, "magnetic_order": "none"}, "notes_on_the_results": {"notes": ["By Löwdin's projections in our DFT code, Ir's d orbitals hold 8.05 electrons, and dxy + dx²−y² − (dxz + dyz)/2 − dz² is +0.07, with z along the axis of Vzz. These counts move charge from anions to cations, so they compare only between sites with like neighbours, and to about 0.03 electron. A positive imbalance makes Vzz more positive, but uneven p orbitals, which aren't counted, often outweigh it.", "The gradient at Ir is less sure than the known error says.", "The gradient at Ni is less sure than the known error says. In our repeats of gradients over 0.3 × 10²¹ V/m² that passed our other checks, our DFT code's and VASP's sizes differed by over a quarter at 17 of 48 sites of Ni, against 4% of the sites of most other elements.", "At Hf1, Hf2, Ni, Zn and Al, a coarser mesh of k-points may change the gradient by up to a quarter, or by 0.04 × 10²¹ V/m² where it is small."]}, "run_times": {"this_property": ["Our DFT code, r²SCAN single point with electric field gradients (9 atoms, 2,688 k-points): 68 s on 16 vCPUs (Intel Xeon).", "Our DFT code, r²SCAN single point with electric field gradients on a coarser k-mesh as a check (9 atoms, 1,344 k-points): 2.4 min on 4 vCPUs (Intel Xeon).", "Our DFT code, r²SCAN single point (9 atoms, 600 k-points): 76 s on 4 vCPUs (AMD EPYC).", "Together these used 33 vCPU-minutes."]}}